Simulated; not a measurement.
{"material": "amorphous As₃₂In₅Se₆₃", "nominal_atomic_percent": {"As": 32.0, "In": 5.0, "Se": 63.0}, "how_its_cells_were_made": "A learned potential (a NEP) cooled 6 melts of about 100 atoms (starting temperature 1200 K) at 0.7 K/ps, under 0.3 GPa, and another, PET-MAD, annealed them. VASP, in r²SCAN+rVV10 without spin, then relaxed each glass's atoms and volume at 0 K. The melts were cooled under a load, which was chosen to bring six trial glasses near their measured densities. So fast a quench leaves more disorder than a real glass has, and the composition may really crystallise or unmix.", "cell": "Number 5 of 6. One cell's values scatter about the glass's.", "atoms_in_the_cell": {"As": 31, "In": 5, "Se": 61}, "structure": {"method": "A learned potential's quench, last relaxed in r²SCAN+rVV10 by our DFT code.", "cubic_cell_side_angstrom": 14.06, "positions_angstrom": {"As": [[0.2, 5.67, 6.06], [12.51, 8.45, 4.6], [12.81, 10.2, 1.9], [1.28, 1.08, 11.72], [0.9, 13.28, 10.08], [7.02, 9.25, 13.27], [9.45, 3.68, 6.06], [10.33, 0.95, 3.45], [1.97, 5.07, 13.61], [5.27, 4.29, 1.17], [10.06, 11.77, 9.86], [1.16, 12.46, 3.76], [4.79, 12.15, 13.35], [3.29, 8.73, 12.91], [8.44, 12.78, 5.45], [5.04, 6.92, 6.05], [3.28, 1.75, 9.05], [11.29, 3.43, 1.19], [7.96, 0.51, 10.19], [2.81, 5.4, 8.46], [2.31, 9.03, 4.63], [7.83, 2.22, 13.38], [7.02, 9.68, 4.97], [8.97, 3.63, 10.12], [13.06, 12.74, 13.45], [9.2, 8.55, 1.72], [11.92, 9.76, 7.71], [5.34, 2.78, 6.21], [2.51, 8.25, 10.49], [13.65, 13.09, 6.84], [0.43, 2.54, 1.63]], "In": [[8.5, 5.77, 12.96], [10.73, 1.04, 7.96], [11.6, 5.75, 9.86], [4.21, 11.63, 3.08], [10.35, 8.84, 11.8]], "Se": [[5.96, 2.0, 0.78], [7.33, 5.51, 1.19], [10.49, 1.12, 1.05], [3.22, 10.28, 9.46], [8.45, 13.54, 3.19], [6.32, 8.72, 7.06], [3.98, 0.76, 6.01], [4.33, 7.79, 3.93], [10.5, 4.27, 11.96], [11.72, 3.1, 6.71], [12.99, 12.37, 11.03], [6.8, 5.6, 4.97], [0.12, 6.84, 3.92], [6.06, 11.49, 1.22], [12.6, 7.67, 11.22], [2.81, 13.8, 2.65], [3.69, 1.13, 11.35], [2.61, 11.01, 13.35], [4.27, 6.75, 9.83], [13.21, 3.15, 13.73], [9.15, 5.69, 8.9], [13.72, 10.3, 5.46], [2.14, 9.97, 2.43], [3.71, 4.1, 4.93], [10.4, 10.61, 1.93], [1.27, 4.92, 10.28], [1.79, 7.46, 0.19], [1.3, 13.72, 13.67], [9.97, 6.84, 3.31], [5.23, 3.18, 8.58], [4.25, 4.6, 13.05], [10.36, 0.65, 10.52], [9.87, 9.44, 9.06], [4.25, 13.85, 8.11], [1.63, 7.19, 7.27], [7.49, 14.05, 12.54], [13.96, 0.76, 8.5], [7.82, 7.8, 11.4], [3.39, 10.94, 5.64], [13.48, 4.21, 8.94], [8.35, 1.8, 7.08], [0.43, 0.35, 5.08], [5.86, 10.67, 11.73], [13.11, 12.54, 2.42], [12.71, 3.24, 3.12], [10.54, 7.39, 0.1], [1.32, 10.79, 8.02], [13.39, 10.37, 13.62], [8.66, 7.09, 5.22], [11.25, 12.95, 6.6], [5.21, 7.85, 14.02], [7.82, 12.41, 9.16], [6.12, 11.99, 5.28], [9.22, 10.48, 5.53], [6.93, 3.85, 11.53], [1.49, 3.64, 5.61], [13.77, 9.4, 9.35], [1.9, 4.49, 1.85], [9.24, 3.12, 3.67], [9.88, 11.33, 12.25], [11.68, 7.54, 6.78]]}}, "density": {"method": "The volume that VASP's r²SCAN+rVV10 gave after the learned potential's quench.", "known_error": "It was about 4% under the measured density in 32 chalcogenide glasses and films.", "g_per_cm3": 4.61}, "thermal_conductivity": {"method": "Calculated by the harmonic theory of Allen and Feldman, in r²SCAN+rVV10 without spin, by our plane-wave PAW DFT code. That relaxed the cell's atoms again at its volume, to 0.003 eV/Å, and found its force constants by perturbation theory, at 300 eV and Γ. They were interpolated to 4×4×4 wavevectors. The long-ranged forces of the Born charges are left out in this cell, where the filled and empty levels at that k-point, which may be a defect's, lie within 0.5 eV, and the levels there are smeared by 0.05 eV. A mode's diffusivity sums its couplings to the others by the heat flux, and we gave that sum's delta function a Gaussian's standard deviation of 0.4 meV, which is four spacings of the lower half of the modes. The modes have Bose–Einstein statistics, and the structure is frozen at every temperature. Anharmonicity, the long free paths of sound waves, any electrons' heat and a film's interfaces are left out.", "known_error": "It usually reads low, and it failed its check on changes. For about 35 chalcogenide glasses and films at room temperature, it gave a median of about 0.75 of the measured value, and 0.6 to 1.15 for eight in ten. Most bulk selenides read about 0.7, as did Ge₂Sb₂Te₅, the best-measured film, while one laboratory's films and two Te-rich glasses mostly read high. It followed the changes among bulk Ge–Ga–Se glasses, but among like tellurides it did worse than assuming none. Other temperatures are unchecked, and many such glasses soften or crystallise below 600 K.", "at_300_k_w_per_m_k": 0.164, "along_x_y_and_z_at_300_k_w_per_m_k": [0.169, 0.161, 0.163], "by_temperature_w_per_m_k": {"100 K": 0.147, "150 K": 0.156, "200 K": 0.161, "250 K": 0.163, "300 K": 0.164, "400 K": 0.166, "500 K": 0.166, "600 K": 0.166}}, "run_times": ["r²SCAN+rVV10 relaxation, perturbation theory and Allen–Feldman sums in our DFT code (97 atoms): 807 s on 16 vCPUs (AMD EPYC)."]}